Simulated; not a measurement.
{"formula": "Rb2AgHgBr5", "space_group": "Cmc2_1", "property": "Bader charges", "method": {"name": "r²SCAN+rVV10, with Bader's analysis of the density", "program": "our DFT code", "known_error": "In our tests on over 100 crystals, our DFT code's and VASP's mean charges of an element differed by 0.01 e in the median, and by about 0.3 e at most, in perchlorates, where our DFT code's match a calculation with all the electrons."}, "notes": ["Sites are numbered by element in the order of the structure's list, and are given only where an element's atoms differ by 0.05 e or more.", "A Bader charge is not an oxidation state: in a salt it's usually smaller, and in an alloy it also counts how the atoms share the space.", "Our own script averages the atoms' charges, and gives any maximum of the density on a bond between two like atoms of a non-metal or metalloid to those atoms.", "The values leave out spin–orbit coupling.", "The remaining notes are on the crystal's structure and ground state.", "r²SCAN+rVV10 puts Cu's and Ag's filled d levels too high, so such a compound's gap is typically 1 to 2 eV too narrow, and can close."], "values": {"mean_charges_e": {"Rb": 0.84, "Ag": 0.49, "Hg": 0.72, "Br": -0.58}, "charges_of_unlike_sites_e": {"Br1": -0.4, "Br2": -0.63, "Br3": -0.54, "Br4": -0.7, "Br5": -0.6}, "mean_basin_volumes_Å3": {"Rb": 27.2, "Ag": 22.5, "Hg": 23.9, "Br": 37.1}}, "structure": {"cell": {"a": 4.368, "b": 19.703, "c": 13.31}, "sites": [["Rb", "4a", 0, 0.1195, 0], ["Rb", "4a", 0, 0.1318, 0.3784], ["Ag", "4a", 0, 0.2308, 0.7195], ["Hg", "4a", 0, 0.4185, 0.1481], ["Br", "4a", 0, 0.0365, 0.7438], ["Br", "4a", 0, 0.306, 0.3354], ["Br", "4a", 0, 0.2977, 0.0585], ["Br", "4a", 0, 0.3639, 0.6898], ["Br", "4a", 0, 0.4872, 0.9732]], "relaxed_in": "r²SCAN+rVV10", "starting_structure": "a calculated one from the Alexandria database"}, "ground_state": {"method": "r²SCAN+rVV10", "program": "our DFT code", "energy_above_hull_meV_per_atom": 22, "magnetic_order": "none"}, "run_times": {"this_property": ["Our DFT code, r²SCAN+rVV10 single point with Bader charges (18 atoms, 80 k-points): 12 s on 16 vCPUs (AMD EPYC)."]}}